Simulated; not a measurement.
{"material": "amorphous SiO₂/largely crystalline HfO₂ with an oxide layer of Rb", "family": "dipole layers between amorphous silica and largely crystalline hafnia", "design": {"dopant": "Rb", "codopant": null, "share": 50}, "added_cations_1e14_per_cm2": {"Rb": 7.26}, "method": "Learned potentials made this structure. NEP89 quenched the two films, and PET-MAD relaxed them, and then, with every mass set to 25 u, melted the middle of the stack at 5000 K, held it at 3200 K for 4.5 ps, cooled it to 1400 K in 9 ps and then to 100 K, and relaxed it. r²SCAN at 500 eV (PAW, Γ point, dipole correction) then relaxed it for up to 12 steps, towards 0.12 eV/Å. Atoms tagged 0 stayed where the potentials put them, and those tagged 2 moved as one body. The undoped stacks' and crystalline oxides' values were calculated beforehand in the DFT code, with the same PAW files. A threshold shift is the vacuum step of a blank, which is the same stack with a layer of HfO₂, less this stack's.", "check_against_measurements": "This method missed its check: for six elements, differences between mean shifts were 0.32 V off, where 0.25 was allowed and predicting no change gives 0.44. That supports a large change's direction, and not its size. The other quantities are unchecked. No measured shift was compared for Rb.", "limits": "There is no silicon channel, gate metal or fixed charge, and the layer was put at the interface by hand. The potentials have no explicit long-range electrostatics. PET-MAD's energies favour large dipoles more than r²SCAN's do, so it probably exaggerates differences between layers. The slab's free faces can set its gap. The melt's height is fixed by an assumed volume for each oxide, which the added thickness mostly repeats.", "note": "This is one small glass. Its step scatters from glass to glass by 0.6 to 1.2 V, depending on the layer, so only the mean of many is a prediction. A state's shares are as the DFT code divides it among the atoms, and another division would give other shares.", "zero_of_the_shifts": "The blank only adds HfO₂ to HfO₂, which should shift nothing, yet its vacuum step lies 0.26 ± 0.05 V from that of the stack with no layer, for an unknown cause. So the zero of these shifts is unsure by about that much, and those from the blank were mostly more negative than the measured ones.", "threshold_shift_of_all_cells_V": {"mean": -2.166, "standard_error": 0.126, "cells": 112, "mean_from_the_stack_with_no_layer": -1.906}, "r2SCAN": {"vacuum_step_hafnia_less_silica_eV": -1.741, "slab_gap_eV": 3.552, "highest_filled_state_shares": {"O": 0.93, "Si": 0.04, "Hf": 0.0, "Rb": 0.02}, "lowest_empty_state_shares": {"O": 0.45, "Si": 0.01, "Hf": 0.23, "Rb": 0.31}, "threshold_shift_V": 0.857, "largest_force_left_eV_per_angstrom": 0.105, "dopants": {"Rb": {"effective_coordination_number": 4.35, "oxygen_bond_angstrom": 2.824, "share_of_its_oxygens_on_Si": 0.58, "share_of_its_oxygens_on_Hf": 0.42}}, "Si_O_Si_bridges": 47, "oxygens_on_one_Si": 3, "O_O_bonds": 0}, "structure_from_the_learned_potentials": {"cell_angstrom": [10.5, 10.5, 29.0], "elements": "O Si O O O O Si O O O Si O O Si O O Si Si Si O O Si O O O Si Si O Si O O O Si O O Si Si O O Si O Si O Si O O O O Si Si O O Si O O Si O O Si O O O O O O O Si O O O Si O O O Hf O O O O O Hf O O Hf O O Hf O O O Hf O O O Hf O O O Hf O Hf O O O O O O O O O O O Hf O O Hf Hf Hf O O Hf O O Hf Hf Hf Hf Hf Hf Hf O O O Hf Hf Hf O O O O O O Hf O Rb Rb Rb O O Rb O Rb Rb Rb O Rb", "tags": "010010001011001101110100101100110100100110001000000100100001011101101111112212221112112212212112212111222112122222112122222121222111111121111212111111111111", "positions_angstrom": [[7.891, 5.193, 6.152], [9.339, 1.638, 10.24], [6.822, 0.282, 7.882], [1.609, 0.13, 7.833], [1.833, 1.554, 10.123], [0.536, 1.276, 5.711], [8.693, 3.921, 6.817], [8.406, 7.182, 7.854], [2.763, 8.972, 11.445], [0.491, 7.145, 7.746], [9.321, 4.56, 9.926], [7.811, 1.639, 9.687], [2.058, 3.404, 5.203], [9.74, 7.282, 8.792], [9.449, 6.279, 10.024], [7.019, 8.847, 9.716], [4.563, 2.6, 8.091], [1.756, 7.86, 12.212], [1.816, 5.03, 10.576], [7.769, 4.572, 10.601], [5.439, 8.671, 7.586], [9.606, 9.201, 11.132], [3.94, 5.146, 5.064], [1.858, 6.798, 5.473], [2.975, 5.316, 9.529], [4.308, 0.776, 5.762], [6.285, 5.224, 10.661], [0.288, 8.629, 12.082], [6.03, 9.64, 8.736], [7.02, 7.79, 5.68], [5.427, 8.895, 11.82], [3.624, 1.559, 12.096], [7.302, 1.797, 8.148], [9.834, 8.729, 9.603], [4.41, 7.724, 5.318], [0.564, 7.515, 6.15], [6.828, 8.268, 11.209], [9.622, 7.086, 5.522], [4.414, 2.258, 5.014], [3.054, 2.389, 10.89], [9.574, 0.348, 11.247], [1.221, 1.483, 8.635], [6.127, 2.892, 8.189], [3.434, 6.524, 5.8], [5.413, 4.438, 11.698], [3.928, 3.719, 7.137], [5.436, 10.142, 5.405], [4.317, 1.161, 7.354], [8.194, 6.815, 6.273], [3.628, 3.622, 5.548], [8.135, 2.38, 6.864], [2.179, 7.763, 13.722], [0.884, 2.815, 6.132], [3.536, 6.479, 7.41], [10.128, 1.38, 8.864], [1.424, 10.497, 6.211], [8.848, 4.271, 8.377], [2.868, 0.084, 5.474], [5.616, 8.594, 5.969], [9.573, 3.054, 10.931], [0.703, 9.109, 5.892], [6.655, 6.705, 11.35], [2.362, 3.781, 11.486], [4.76, 10.113, 9.691], [10.112, 3.799, 6.043], [4.042, 2.645, 9.61], [4.108, 6.243, 8.909], [1.507, 2.741, 7.648], [5.572, 5.577, 9.192], [8.225, 8.72, 11.92], [4.188, 8.94, 10.691], [4.15, 7.614, 9.79], [4.681, 9.329, 18.487], [9.951, 6.055, 20.33], [10.169, 0.652, 22.457], [8.421, 10.036, 22.17], [10.131, 0.758, 20.36], [6.669, 9.714, 23.982], [8.42, 7.313, 21.978], [8.417, 2.063, 21.97], [10.146, 9.991, 18.679], [3.435, 4.684, 16.342], [8.657, 8.696, 18.113], [4.918, 8.567, 23.559], [4.581, 3.842, 19.013], [7.095, 3.27, 19.531], [1.418, 8.569, 23.562], [1.418, 4.79, 22.172], [3.016, 0.177, 16.435], [4.918, 10.037, 22.167], [8.418, 3.314, 23.556], [6.755, 6.06, 15.503], [8.419, 4.788, 22.17], [1.914, 3.692, 18.707], [8.451, 7.619, 19.854], [3.17, 2.022, 23.926], [3.173, 7.273, 23.935], [5.536, 1.24, 18.032], [6.668, 5.902, 22.461], [3.174, 1.243, 19.981], [2.881, 10.273, 18.26], [2.935, 8.769, 20.06], [4.916, 4.789, 22.171], [6.665, 7.274, 23.93], [6.668, 2.022, 23.924], [3.213, 6.225, 20.304], [1.052, 1.027, 18.283], [4.915, 7.314, 21.975], [6.655, 8.551, 19.754], [4.916, 2.063, 21.97], [10.165, 2.02, 23.929], [1.418, 10.038, 22.17], [3.168, 0.652, 22.455], [1.415, 7.316, 21.98], [1.653, 6.389, 18.188], [8.406, 4.778, 19.726], [8.42, 8.566, 23.561], [3.256, 5.136, 18.18], [3.167, 9.715, 23.983], [1.415, 2.065, 21.972], [4.917, 3.314, 23.556], [10.17, 9.713, 23.986], [10.166, 7.271, 23.938], [1.444, 7.461, 19.792], [10.168, 5.904, 22.464], [1.224, 2.32, 19.786], [1.417, 3.316, 23.558], [6.67, 0.651, 22.454], [3.167, 5.904, 22.463], [8.367, 1.764, 19.862], [10.194, 8.639, 20.179], [5.003, 6.612, 18.144], [6.661, 0.749, 20.35], [6.714, 7.006, 17.098], [6.601, 10.015, 18.219], [5.074, 2.168, 19.722], [6.668, 4.462, 23.984], [8.222, 6.078, 18.218], [1.27, 8.969, 18.115], [9.798, 3.262, 19.698], [6.967, 6.019, 20.428], [10.168, 4.461, 23.986], [4.678, 7.748, 19.849], [3.166, 4.462, 23.986], [5.961, 3.477, 16.501], [1.783, 2.597, 16.114], [4.46, 9.226, 14.694], [6.527, 8.918, 16.566], [1.648, 6.386, 11.503], [6.238, 1.899, 11.903], [8.461, 0.732, 18.172], [1.423, 0.554, 13.094], [0.687, 7.366, 15.956], [3.893, 5.37, 13.689], [0.52, 4.559, 9.789], [8.404, 5.84, 13.247]]}, "structure_after_r2SCAN": {"cell_angstrom": [10.5, 10.5, 29.0], "elements": "O Si O O O O Si O O O Si O O Si O O Si Si Si O O Si O O O Si Si O Si O O O Si O O Si Si O O Si O Si O Si O O O O Si Si O O Si O O Si O O Si O O O O O O O Si O O O Si O O O Hf O O O O O Hf O O Hf O O Hf O O O Hf O O O Hf O O O Hf O Hf O O O O O O O O O O O Hf O O Hf Hf Hf O O Hf O O Hf Hf Hf Hf Hf Hf Hf O O O Hf Hf Hf O O O O O O Hf O Rb Rb Rb O O Rb O Rb Rb Rb O Rb", "tags": "010010001011001101110100101100110100100110001000000100100001011101101111112212221112112212212112212111222112122222112122222121222111111121111212111111111111", "positions_angstrom": [[7.891, 5.193, 6.152], [9.34, 1.642, 10.232], [6.822, 0.282, 7.882], [1.609, 0.13, 7.833], [1.823, 1.561, 10.123], [0.536, 1.276, 5.711], [8.693, 3.921, 6.817], [8.406, 7.182, 7.854], [2.697, 8.999, 11.303], [0.491, 7.145, 7.746], [9.332, 4.556, 9.92], [7.81, 1.649, 9.687], [2.058, 3.404, 5.203], [9.74, 7.282, 8.792], [9.456, 6.285, 10.027], [7.002, 8.828, 9.714], [4.563, 2.6, 8.091], [1.746, 7.918, 12.165], [1.837, 5.035, 10.611], [7.783, 4.587, 10.6], [5.439, 8.671, 7.586], [9.573, 9.215, 11.115], [3.94, 5.146, 5.064], [1.858, 6.798, 5.473], [2.985, 5.338, 9.559], [4.308, 0.776, 5.762], [6.29, 5.208, 10.646], [0.24, 8.606, 12.065], [6.03, 9.64, 8.736], [7.02, 7.79, 5.68], [5.379, 8.882, 11.794], [3.635, 1.519, 12.073], [7.302, 1.797, 8.148], [9.804, 8.74, 9.588], [4.41, 7.724, 5.318], [0.564, 7.515, 6.15], [6.793, 8.254, 11.204], [9.622, 7.086, 5.522], [4.414, 2.258, 5.014], [3.052, 2.377, 10.891], [9.561, 0.354, 11.242], [1.221, 1.483, 8.635], [6.127, 2.892, 8.189], [3.434, 6.524, 5.8], [5.405, 4.398, 11.654], [3.928, 3.719, 7.137], [5.436, 10.142, 5.405], [4.317, 1.161, 7.354], [8.194, 6.815, 6.273], [3.628, 3.622, 5.548], [8.135, 2.38, 6.864], [2.217, 7.982, 13.663], [0.884, 2.815, 6.132], [3.536, 6.479, 7.41], [10.124, 1.384, 8.856], [1.424, 10.497, 6.211], [8.848, 4.271, 8.377], [2.868, 0.084, 5.474], [5.616, 8.594, 5.969], [9.578, 3.058, 10.921], [0.703, 9.109, 5.892], [6.623, 6.692, 11.372], [2.374, 3.77, 11.498], [4.76, 10.136, 9.67], [10.112, 3.799, 6.043], [4.031, 2.644, 9.605], [4.12, 6.238, 8.903], [1.507, 2.741, 7.648], [5.586, 5.573, 9.176], [8.192, 8.724, 11.903], [4.161, 8.958, 10.636], [4.178, 7.618, 9.766], [4.94, 9.79, 18.057], [10.222, 6.516, 19.93], [10.446, 1.116, 22.052], [8.698, 10.5, 21.765], [10.396, 1.22, 19.961], [6.946, 10.178, 23.576], [8.697, 7.777, 21.573], [8.694, 2.527, 21.565], [10.431, 10.46, 18.284], [3.59, 5.15, 15.927], [8.919, 9.189, 17.744], [5.195, 9.031, 23.154], [4.869, 4.248, 18.463], [7.355, 3.736, 19.203], [1.695, 9.032, 23.157], [1.695, 5.254, 21.767], [3.284, 0.744, 16.046], [5.195, 10.501, 21.762], [8.695, 3.778, 23.151], [6.932, 6.315, 15.156], [8.696, 5.252, 21.765], [2.175, 4.167, 18.343], [8.719, 8.082, 19.456], [3.447, 2.485, 23.521], [3.45, 7.737, 23.53], [5.879, 1.675, 17.623], [6.946, 6.366, 22.056], [3.459, 1.72, 19.549], [3.147, 10.765, 17.852], [3.195, 9.252, 19.665], [5.193, 5.253, 21.766], [6.942, 7.738, 23.524], [6.945, 2.486, 23.519], [3.484, 6.695, 19.911], [1.307, 1.507, 17.875], [5.192, 7.778, 21.57], [6.908, 8.992, 19.358], [5.193, 2.527, 21.565], [10.442, 2.484, 23.524], [1.695, 10.502, 21.764], [3.445, 1.116, 22.05], [1.692, 7.78, 21.575], [1.903, 6.85, 17.809], [8.688, 5.234, 19.311], [8.697, 9.03, 23.156], [3.511, 5.592, 17.762], [3.444, 10.178, 23.577], [1.692, 2.529, 21.567], [5.194, 3.778, 23.151], [10.447, 10.177, 23.58], [10.443, 7.735, 23.533], [1.713, 7.929, 19.397], [10.445, 6.368, 22.059], [1.496, 2.779, 19.384], [1.694, 3.78, 23.153], [6.947, 1.115, 22.049], [3.444, 6.368, 22.058], [8.631, 2.217, 19.449], [10.471, 9.1, 19.78], [5.2, 7.066, 17.758], [6.948, 1.184, 19.946], [6.915, 7.323, 16.708], [6.895, 10.41, 17.806], [5.385, 2.634, 19.28], [6.945, 4.926, 23.579], [8.515, 6.544, 17.797], [1.541, 9.443, 17.684], [10.061, 3.714, 19.269], [7.256, 6.482, 20.016], [10.445, 4.925, 23.581], [4.926, 8.226, 19.448], [3.443, 4.926, 23.581], [5.845, 3.636, 15.75], [1.942, 3.106, 15.657], [4.552, 9.504, 14.499], [6.791, 9.237, 16.183], [1.665, 6.389, 11.565], [6.245, 1.909, 11.907], [8.741, 1.194, 17.758], [1.503, 0.511, 13.242], [0.534, 7.6, 15.751], [4.33, 6.024, 13.478], [0.53, 4.581, 9.828], [8.744, 5.982, 12.998]]}, "run_times": ["melt and quench of 2 cells with the learned potential PET-MAD, 64 runs (156 atoms): 2,021 to 5,232 s each on 4 vCPUs (AMD EPYC, Intel Xeon).", "r²SCAN relaxation, 121 runs (156 atoms): 140 to 1,164 s each on 16 vCPUs (AMD EPYC, Intel Xeon).", "HSE06 single point, 4 runs (156 atoms): 389 to 1,005 s each on 16 vCPUs (AMD EPYC, Intel Xeon)."]}